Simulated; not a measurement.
{"formula": "C8H16N2O6", "space_group": "P2_1/c", "property": "relaxed structure and formation energy", "method": {"name": "r²SCAN+rVV10", "program": "dft", "known_error": "On molecular and organic crystals with hydrogen in our tests, none with a Hubbard U, it put 14 formation energies 0.1 eV per atom below their measured enthalpies, and made volumes 5% too small, on average. Its competing phases and elements may have used any of our builds. Put on one zero, their energies agreed within 0.13 meV per atom in nine of ten, but about one magnetic run in fifty ended in another state."}, "notes": ["A learned potential took the relaxation's first steps, and DFT finished it. No distortion of lower symmetry was looked for, except any that an order of spins or orbitals brings, so the crystal may be unstable against one.", "The hull is built from a list of measured and predicted phases of these elements, in the same method. Most of those were relaxed by a learned potential and then loosely by DFT, which in a few left the potential's cell as it was.", "The formation energy leaves out zero-point energy, which matters with so much hydrogen, and in our tests those of compounds rich in N–H bonds lay 0.06 to 0.19 eV per atom below their measured enthalpies.", "The cohesive energy is relative to free atoms, and not to free molecules.", "An organic compound can lie far above the hull and still keep, since its bonds change only over high barriers.", "The groups are judged by their atoms' distances, and leave out bonds to metals.", "A label such as C1 counts that element's sites, in the structure's order.", "The formation energy is relative to graphite, H₂ molecules, O₂ molecules and N₂ molecules.", "Our list of phases has no other structure of this formula, so none was compared.", "In a crystal of molecules, the gap in r²SCAN+rVV10 was typically 35 to 45% narrower than by G₀W₀ in our tests."], "values": {"formation_energy_eV_per_atom": -0.502, "energy_above_hull_meV_per_atom": 173, "cohesive_energy_eV_per_atom": 4.43, "band_gap_eV": 3.41, "gap_is_direct": false, "least_direct_gap_eV": 3.45, "density_g_per_cm3": 1.57, "volume_Å3_per_atom": 7.78, "magnetic_order": "none", "covalent_groups_of_non_metals_per_formula_unit": {"C4O4": 1, "C4H12N2": 1, "H2O": 2}, "dimensions_of_bonding": 0, "is_polar": false, "nearest_neighbours_Å": {"H–O": 0.98, "H–N": 1.04, "C–H": 1.09, "C–O": 1.25}, "neighbours": {"C1 and C2": "1 O at 1.25 Å and 2 C at 1.47 Å", "C3 and C4": "2 H at 1.09 Å (108° apart), 1 N at 1.49 Å and 1 C at 1.51 Å (N–C–C 110°)", "H1 and H2": "1 O at 0.98 Å, facing 1 O at 1.76 to 1.83 Å (O–H···O 165 to 175°)", "H3, H4, H5 and H7": "1 C at 1.09 Å", "H6": "1 N at 1.04 Å, facing 1 O at 1.83 Å (N–H···O 151°)", "H8": "1 N at 1.05 Å, facing 1 O at 1.68 Å (N–H···O 176°)", "O1 and O3": "1 C at 1.25 Å", "O2": "2 H at 0.98 Å (102° apart)", "N": "2 H at 1.04 and 1.05 Å (107° apart) and 2 C at 1.49 Å (C–N–C 112°)"}, "lowest_mixture_of_other_formulas": [{"formula": "H2O", "space_group": "R-3", "share_of_atoms": 0.281, "formation_energy_eV_per_atom": -1.067, "structure_is_from": "the Materials Project"}, {"formula": "(NH4)2CO3·H2O", "space_group": "Pnma", "share_of_atoms": 0.266, "formation_energy_eV_per_atom": -0.855, "structure_is_from": "OQMD"}, {"formula": "C", "share_of_atoms": 0.234}, {"formula": "NH3·H2O", "space_group": "Pbca", "share_of_atoms": 0.219, "formation_energy_eV_per_atom": -0.675}], "energy_above_that_mixture_meV_per_atom": 173}, "structure": {"cell": {"a": 8.348, "b": 6.838, "c": 10.073, "beta": 119.94}, "sites": [["C", "4e", 0.0099, 0.1098, 0.0751], ["C", "4e", 0.1427, 0.5103, 0.5559], ["C", "4e", 0.3314, 0.0553, 0.4969], ["C", "4e", 0.4516, 0.2052, 0.4782], ["H", "4e", 0.1234, 0.6691, 0.2518], ["H", "4e", 0.1308, 0.0323, 0.6907], ["H", "4e", 0.2254, -0.003, 0.3871], ["H", "4e", 0.2628, 0.1199, 0.554], ["H", "4e", 0.3668, 0.1774, 0.9026], ["H", "4e", 0.3639, 0.7188, 0.1009], ["H", "4e", 0.4466, 0.7304, 0.4126], ["H", "4e", 0.4604, 0.0645, 0.2973], ["O", "4e", 0.0211, 0.2402, 0.1665], ["O", "4e", 0.1902, 0.596, 0.2115], ["O", "4e", 0.3155, 0.5256, 0.6229], ["N", "4e", 0.4456, 0.6121, 0.0909]], "relaxed_in": "r²SCAN+rVV10", "before_relaxation": {"source": "a measured one from the Crystallography Open Database", "space_group": "P2_1/c", "cell": {"a": 8.359, "b": 6.936, "c": 10.356, "beta": 120.1}, "sites": [["C", "4e", 0.0088, 0.1064, 0.0741], ["C", "4e", 0.1422, 0.5131, 0.5581], ["C", "4e", 0.3314, 0.0548, 0.4973], ["C", "4e", 0.4507, 0.2023, 0.4774], ["H", "4e", 0.132, 0.657, 0.249], ["H", "4e", 0.134, 0.027, 0.694], ["H", "4e", 0.2356, 0.0063, 0.3985], ["H", "4e", 0.2684, 0.116, 0.5461], ["H", "4e", 0.372, 0.1922, 0.912], ["H", "4e", 0.3726, 0.6999, 0.0997], ["H", "4e", 0.4599, 0.7416, 0.4246], ["H", "4e", 0.4695, 0.0658, 0.3153], ["O", "4e", 0.0184, 0.2335, 0.164], ["O", "4e", 0.1908, 0.5881, 0.2116], ["O", "4e", 0.3161, 0.5316, 0.6287], ["N", "4e", 0.4472, 0.6098, 0.0906]]}}, "measured": ["Measured at 100 K: a = 8.359 Å, b = 6.936 Å, c = 10.356 Å and β = 120.10° (MacLean et al., Acta Crystallographica C, 1999; COD 2009197). The relaxed volume is 4.1% smaller. In the measured cell, the relaxed fractional coordinates put every atom but H within 0.08 Å of its measured place, and every H within 0.17 Å. A measured place of H is often rough, above all where it was found with X-rays, which hardly see H and put it too near the atom that it is bonded to."], "notes_on_the_results": {"notes": ["The strongest bonds, judged by their lengths, form separate C₄H₁₂N₂, C₄O₄ and H₂O groups, and the shortest contact between those is H–O at 1.68 Å. Between atoms other than H it is O–N at 2.73 Å.", "No moments survive from a start with parallel spins.", "The band gap is indirect, from Γ to the zone-boundary point k = (0.5, 0, 0). The least direct gap lies at a point near k = (0.33, 0, −0.63). Here k is in the reciprocal axes of the conventional cell."]}, "run_times": {"relaxation_and_ground_state": ["The learned potential PET-MAD, first guess at the structure, which DFT may not use (64 atoms): 34 s on 4 vCPUs (AMD EPYC).", "r²SCAN+rVV10 single point (64 atoms, 24 k-points, spin-polarised): 13 s on 16 vCPUs (Intel Xeon).", "r²SCAN+rVV10 relaxation, 2 runs (64 atoms): 10 s (72 k-points, 2 steps) and 23 s (24 k-points, 13 steps) on 16 vCPUs.", "r²SCAN+rVV10 single point with band energies, 3 runs (64 atoms, 24 k-points): from 8 s (bands at 10 k-points) to 30 s (bands at 61 k-points) on 16 vCPUs (Intel Xeon), summing to 65 s.", "Together these used 32 vCPU-minutes."]}}